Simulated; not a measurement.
{"formula": "LiY2TaO6", "space_group": "R3", "property": "effective masses", "method": {"name": "r²SCAN without spin–orbit coupling or phonons, as the bare bands' conductivity masses, averaged over each edge's carriers at 300 K", "program": "The DFT code and BoltzTraP2 26.3.1"}, "notes": ["A carrier's mass is the harmonic mean over directions.", "The distance to the next band is the least at one k-point, among the states within 0.1 eV of the edge.", "Spin–orbit coupling on its heavy atoms can change the masses markedly.", "Coordinates of k are in the reciprocal axes of the conventional cell.", "The remaining notes are on the crystal's structure and ground state.", "In a wide-gap oxide of Ti, V, Nb, Ta, Mo or W, the gap in r²SCAN is typically 0 to 15% below the measured edge of absorption, by our tests."], "caution": "Some of these results are doubtful; see the notes after them.", "structure": {"cell": {"a": 5.524, "c": 14.63}, "sites": [["Li", "3a", 0, 0, 0], ["Y", "3a", 0, 0, 0.2384], ["Y", "3a", 0, 0, 0.7388], ["Ta", "3a", 0, 0, 0.5287], ["O", "9b", 0.0202, 0.7296, 0.622], ["O", "9b", 0.0474, 0.3405, 0.1325]], "relaxed_in": "r²SCAN", "starting_structure": "a calculated one from the Alexandria database"}, "values": {"electron_mass_mₑ": 5.5, "electron_masses_by_direction_mₑ": {"in the ab plane": 9.8, "along c": 2.9}, "electron_density_of_states_mass_mₑ": 13, "effective_density_of_conduction_states_at_300_K_per_cm3": 1.1e+21, "conduction_bottom_at": "Γ", "distance_to_the_next_conduction_band_eV": 0.01, "hole_mass_mₑ": 7.8, "hole_masses_by_direction_mₑ": {"in the ab plane": 6.5, "along c": 13}, "hole_density_of_states_mass_mₑ": 25, "effective_density_of_valence_states_at_300_K_per_cm3": 3.2e+21, "valence_top_at": "near k = (0.38, −0.23, 0.85)", "distance_to_the_next_valence_band_eV": 0.05}, "ground_state": {"method": "r²SCAN", "program": "dft", "energy_above_hull_meV_per_atom": 66, "magnetic_order": "none"}, "notes_on_the_results": {"notes": ["With spin–orbit coupling the conduction bottom is at a point near k = (0.15, 0.25, 0.02), so the electrons' masses may differ from these."], "on_the_method": {"known_error": "We have no test on bands as narrow as its electrons' and holes', whose masses depend strongly on the functional, and whose real carriers often hop as small polarons."}}, "run_times": {"this_property": ["r²SCAN single point with band energies, 2 runs (10 atoms, 4×4×4 k-mesh): 7 s (bands at 1 k-point) and 9 s (bands at 74 k-points) on 4 vCPUs (Intel Xeon).", "r²SCAN single point with band energies, 4 runs (10 atoms, 4×4×4 k-mesh): from 9 s (bands at 290 k-points) to 20 s (bands at 320 k-points) on 16 vCPUs (Intel Xeon), summing to 51 s.", "BoltzTraP2, band interpolation and Boltzmann transport (10 atoms, 7 bands, 587 irreducible k-points): 13 s on 4 vCPUs (Intel Xeon).", "Together these used 16 vCPU-minutes."]}}